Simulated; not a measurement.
{"formula": "YMgAu2", "space_group": "Fm-3m", "property": "surface energy and work function", "of": {"face": "(1 1 0)", "termination": "YMgAu2, with YMgAu2 at 2.44 Å beneath it as cut"}, "method": {"name": "r²SCAN on a slab", "program": "dft", "known_error": "In our r²SCAN tests, work functions were 0.2 eV too low on average and up to 0.7 (37 faces of 16 crystals), and five elements' mean surface energies within 21% of measurement; compounds' are untested."}, "notes": ["The surface stress is rough: in our test on one face of a metal, it went from 0.8 to 1.9 N/m with the mesh and the thickness.", "The cut breaks 11.9 Au–Au (3.45 Å), 11.9 Mg–Au (2.99 Å), 11.9 Y–Au (2.99 Å) and 11.9 Y–Mg (3.45 Å) bonds per nm², for the two new faces together.", "The slab is bare and stoichiometric. A learned potential (PET-OMat) chose its cut and starting positions, from which r²SCAN relaxed it. A reconstruction may have been missed, and no other thickness was tried.", "The values leave out spin–orbit coupling."], "caution": "The crystal's structure or ground state is in some doubt; see the notes after the results.", "structure": {"cell": {"a": 6.897}, "sites": [["Y", "4a", 0, 0, 0], ["Mg", "4b", 0.5, 0.5, 0.5], ["Au", "8c", 0.25, 0.25, 0.25]], "relaxed_in": "r²SCAN", "starting_structure": "a calculated one from the Materials Project", "slab": {"atoms": 24, "thickness_A": 14.6, "surface_cell": {"a": 4.88, "b": 6.9, "gamma": 90.0}}}, "values": {"surface_energy_J_per_m2": 1.05, "work_function_eV": 3.44, "tensile_surface_stress_averaged_over_directions_N_per_m": 1.5, "outer_atoms_move_out_from_slab_middle_A": {"Y": 0.08, "Mg": -0.09, "Au": -0.13}}, "ground_state": {"method": "r²SCAN", "program": "dft", "energy_above_hull_meV_per_atom": 9, "magnetic_order": "none"}, "notes_on_the_results": {"notes": ["The remaining notes are on the crystal's structure and ground state.", "The crystal lies 9 meV per atom above another structure of this formula, one from OQMD in space group P6_3/mmc."]}, "run_times": {"this_property": ["The learned potential PET-OMat, first guess at the structure, which DFT may not use (4 atoms): 7 s on 4 vCPUs (Intel Xeon).", "The learned potential PET-OMat, screening and relaxations of candidate slabs, 3 runs (at most 112 atoms): from 39 s (1 face) to 74 s (8 faces) on 16 vCPUs (AMD EPYC), summing to 2.6 min.", "r²SCAN relaxation in a fixed cell, 5 runs (cell with vacuum): from 10 s (16 atoms, 64 k-points, 4 steps) to 43 s (32 atoms, 40 k-points, 4 steps) on 16 vCPUs, summing to 2.3 min.", "r²SCAN single point, 6 runs: from 16 s (16 atoms, 144 k-points, cell with vacuum) to 42 s (32 atoms, 84 k-points, cell with vacuum) on 16 vCPUs (AMD EPYC), summing to 2.8 min.", "r²SCAN single point, 3 runs (4 atoms): from 29 s (2,448 k-points) to 60 s (2,592 k-points) on 4 vCPUs (AMD EPYC), summing to 2.0 min.", "Together these used 2.2 vCPU-hours.", "These runs were for 5 cuts of its faces together."]}}